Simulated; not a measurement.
{"formula": "YTiS3", "space_group": "Pnma", "property": "Bader charges", "method": {"name": "r²SCAN, with Bader's analysis of the density", "program": "our DFT code", "known_error": "In our tests on over 100 crystals, our DFT code's and VASP's mean charges of an element differed by 0.01 e in the median, and by about 0.3 e at most, in perchlorates, where our DFT code's match a calculation with all the electrons."}, "notes": ["A Bader charge is not an oxidation state: in a salt it's usually smaller, and in an alloy it also counts how the atoms share the space.", "Our own script averages the atoms' charges, and gives any maximum of the density on a bond between two like atoms of a non-metal or metalloid to those atoms.", "Electrons between the atoms, as in an electride, count as an atom's unless the density has a maximum there.", "The remaining notes are on the crystal's structure and ground state.", "Without a U, r²SCAN can turn an insulating sulfide or selenide with moments into a metal, as r²SCAN did GaV₄S₈ in our tests, though most such metals had no gap in HSE06 either.", "r²SCAN can give a metal moments that are too large, or that the real one lacks, and can choose the wrong order."], "values": {"mean_charges_e": {"Y": 2.04, "Ti": 1.72, "S": -1.25}, "mean_basin_volumes_Å3": {"Y": 14.3, "Ti": 9.6, "S": 25.1}}, "structure": {"cell": {"a": 6.927, "b": 9.194, "c": 6.226}, "sites": [["Y", "4c", 0.1026, 0.25, 0.4532], ["Ti", "4a", 0, 0, 0], ["S", "4c", 0.4614, 0.25, 0.6369], ["S", "8d", 0.1863, 0.5625, 0.6747]], "relaxed_in": "r²SCAN", "starting_structure": "a calculated one from the Alexandria database"}, "ground_state": {"method": "r²SCAN", "program": "our DFT code", "energy_above_hull_meV_per_atom": 43, "magnetic_order": "ferromagnetic"}, "run_times": {"this_property": ["Our DFT code, r²SCAN single point with Bader charges (20 atoms, 240 k-points, spin-polarised): 82 s on 16 vCPUs (Intel Xeon)."]}}